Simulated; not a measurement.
{"material": "amorphous SiO₂/largely crystalline HfO₂ with an oxide layer of Tm, at 10.9×10¹⁴ cations/cm²", "family": "thinner and thicker dipole layers between amorphous silica and largely crystalline hafnia", "design": {"dopant": "Tm", "codopant": null, "share": 50, "cations": 12}, "added_cations_1e14_per_cm2": {"Tm": 10.88}, "method": "Learned potentials made this structure. NEP89 quenched the two films, and PET-MAD relaxed them, and then, with every mass set to 25 u, melted the middle of the stack at 5000 K, held it at 3200 K for 4.5 ps, cooled it to 1400 K in 9 ps and then to 100 K, and relaxed it. r²SCAN in our DFT code at 500 eV (PAW, Γ point, dipole correction) then relaxed it for up to 12 steps, towards 0.12 eV/Å. Atoms tagged 0 stayed where the potentials put them, and those tagged 2 moved as one body. The undoped stacks' and crystalline oxides' values were calculated beforehand in our DFT code, with the same PAW files. A threshold shift is the vacuum step of a blank, which is the same stack with a layer of HfO₂, less this stack's. The learned potential is poor for open 4f shells, so it melted Lu in place of Tm, and only the DFT relaxation tells the two apart. There Tm is trivalent, with its 4f electrons held in the core, so their levels are left out of the gap. The blank's layer has as many cations as this one. What HSE06 adds to the blank is taken from a blank with eight. No cell was tested for whether bonds still join the silica to the hafnia.", "check_against_measurements": "At this dose the method failed its check. With La, Al and Y, mean shifts from the blank were 0.37 V off, where predicting no shift gives 0.29, though the three came out in the measured order. From the stack with no layer, which wasn't the check's zero, they were 0.20 V off. The measured values were interpolated or scaled from other doses, and the other elements and quantities are unchecked at this one. No measured shift was compared for Tm.", "limits": "There is no silicon channel, gate metal or fixed charge, and the layer was put at the interface by hand. The potentials have no explicit long-range electrostatics. PET-MAD's energies favour large dipoles more than r²SCAN's do, so it probably exaggerates differences between layers. The slab's free faces can set its gap. The melt's height is fixed by an assumed volume for each oxide, which the added thickness mostly repeats.", "note": "This is one small glass. Its step scatters from glass to glass by 0.6 to 1.2 V, depending on the layer, so only the mean of many is a prediction. A state's shares are as our DFT code divides it among the atoms, and another division would give other shares.", "caution": "Some of these results are doubtful; see the notes after them.", "zero_of_the_shifts": "The blank only adds HfO₂ to HfO₂, which should shift nothing, yet its vacuum step lies 0.41 ± 0.05 V from that of the stack with no layer, for an unknown cause. So the zero of these shifts is unsure by about that much, and those from the blank were mostly more negative than the measured ones. This layer's mean shift is negative from the blank and positive from the stack with no layer, so the calculation doesn't show which way it moves a threshold.", "threshold_shift_of_all_cells_V": {"mean": -0.392, "standard_error": 0.08, "cells": 128, "mean_from_the_stack_with_no_layer": 0.018}, "r2SCAN": {"vacuum_step_hafnia_less_silica_eV": 0.364, "slab_gap_eV": 3.131, "highest_filled_state_shares": {"Si": 0.0, "O": 0.95, "Hf": 0.01, "Tm": 0.03}, "lowest_empty_state_shares": {"Si": 0.32, "O": 0.66, "Hf": 0.0, "Tm": 0.01}, "threshold_shift_V": -1.867, "largest_force_left_eV_per_angstrom": 0.079, "dopants": {"Tm": {"effective_coordination_number": 4.92, "oxygen_bond_angstrom": 2.181, "share_of_its_oxygens_on_Si": 0.4, "share_of_its_oxygens_on_Hf": 0.52}}, "Si_O_Si_bridges": 40, "oxygens_on_one_Si": 16, "O_O_bonds": 0}, "structure_from_the_learned_potentials": {"cell_angstrom": [10.5, 10.5, 30.0], "elements": "Si O O Si O O Si O O O O O O O O O O O Si Si O Si O O O O Si Si O O Si O O Si Si O Si O Si Si O O O O Si Si O O O O O O O Si Si O O O Si Si Si O O Si O O O Si O O O Si O O O O Hf O O O O Hf O O O O Hf O O O O O O Hf O Hf O O Hf O O O O Hf Hf Hf Hf Hf O Hf Hf Hf Hf O Hf Hf Hf O Hf O O O O Hf O Hf O O O O O O O O O O Hf O O Hf O Hf O O O O O O O Tm O O O Tm O O O Tm O O O O Tm O O Tm Tm Tm Tm Tm Tm Tm Tm O", "tags": "001001101000110110010000100110111011001001111000011011011100100101110101111211211112112222121222212212221121211121221122111221112212122211222112111111111111111111111111111111", "positions_angstrom": [[9.808, 4.388, 5.859], [6.827, 3.411, 7.653], [7.776, 7.853, 12.195], [0.954, 9.727, 6.306], [6.502, 7.398, 5.31], [4.722, 6.755, 9.857], [2.994, 4.491, 9.054], [2.878, 5.903, 8.215], [8.512, 7.558, 9.643], [0.759, 0.532, 5.321], [5.803, 4.938, 5.862], [9.678, 7.114, 7.314], [4.42, 2.092, 15.352], [7.232, 10.36, 10.938], [9.866, 4.404, 7.474], [3.302, 8.554, 8.862], [7.229, 3.588, 12.453], [4.779, 7.23, 7.148], [6.358, 0.833, 6.294], [8.809, 0.331, 10.987], [8.28, 4.0, 5.465], [10.03, 7.358, 5.751], [0.396, 3.266, 5.366], [7.738, 0.859, 7.193], [6.431, 4.345, 9.992], [0.888, 8.255, 5.625], [6.811, 3.658, 6.056], [8.779, 7.155, 11.21], [1.876, 9.402, 10.802], [4.859, 0.7, 7.011], [0.002, 3.508, 8.623], [3.233, 6.821, 12.245], [4.18, 8.779, 17.38], [3.263, 0.778, 7.445], [5.818, 3.278, 8.97], [3.318, 4.753, 10.61], [3.914, 7.117, 8.491], [10.159, 9.804, 7.328], [5.779, 0.674, 10.992], [6.037, 6.415, 6.506], [4.265, 3.652, 8.472], [1.896, 4.195, 14.661], [5.789, 1.849, 9.823], [1.578, 3.688, 8.803], [4.162, 6.039, 11.242], [0.844, 1.93, 6.171], [7.196, 6.24, 7.664], [6.655, 10.052, 5.313], [10.175, 5.834, 5.184], [4.592, 10.052, 10.717], [8.352, 5.534, 11.344], [2.39, 1.992, 6.734], [10.416, 7.336, 11.48], [3.186, 9.771, 9.917], [7.415, 8.677, 5.708], [1.212, 8.882, 13.282], [9.604, 3.244, 9.838], [3.045, 0.682, 9.054], [9.21, 0.554, 7.84], [8.287, 7.394, 8.083], [1.116, 3.134, 13.704], [6.299, 2.237, 5.45], [8.869, 8.301, 5.063], [0.67, 8.813, 11.77], [10.222, 1.77, 7.371], [6.296, 0.828, 17.686], [9.873, 9.74, 11.467], [4.565, 7.867, 16.016], [7.6, 8.695, 7.35], [9.152, 0.614, 9.422], [2.43, 9.941, 6.974], [6.822, 4.803, 11.497], [7.694, 3.036, 19.61], [9.744, 5.479, 21.268], [6.155, 5.502, 21.273], [6.217, 9.05, 24.925], [9.536, 4.243, 19.525], [2.655, 7.81, 20.059], [2.719, 9.052, 24.927], [1.012, 5.099, 19.309], [7.958, 5.753, 19.32], [9.736, 9.414, 18.818], [8.56, 6.123, 15.512], [4.463, 6.647, 22.923], [7.945, 9.151, 19.913], [8.276, 9.676, 14.334], [4.462, 2.649, 24.499], [9.715, 6.611, 24.884], [0.965, 9.372, 23.114], [2.715, 3.798, 24.937], [4.876, 2.976, 19.818], [6.213, 1.356, 24.87], [1.374, 1.549, 14.03], [2.716, 10.487, 23.394], [0.958, 1.401, 22.914], [6.217, 10.487, 23.397], [4.461, 1.396, 22.914], [0.76, 8.474, 17.743], [9.716, 10.491, 23.4], [9.717, 9.054, 24.932], [10.105, 2.646, 20.484], [4.466, 9.37, 23.108], [7.966, 1.4, 22.918], [4.467, 7.903, 24.504], [2.907, 4.136, 19.459], [0.961, 1.202, 20.826], [0.963, 2.649, 24.504], [1.949, 10.337, 15.018], [6.21, 3.798, 24.927], [0.988, 6.598, 20.754], [7.937, 7.212, 20.714], [6.228, 4.464, 19.436], [7.968, 7.903, 24.504], [5.963, 7.809, 20.119], [6.214, 5.238, 23.403], [2.714, 5.238, 23.41], [4.384, 6.831, 20.771], [9.451, 3.772, 17.536], [0.966, 7.905, 24.509], [9.713, 1.359, 24.875], [4.421, 5.53, 19.216], [2.692, 0.133, 21.39], [3.971, 0.178, 19.139], [9.715, 5.241, 23.41], [7.969, 6.649, 22.922], [7.786, 2.182, 17.507], [9.805, 0.066, 21.312], [6.108, 0.419, 21.24], [7.966, 4.123, 23.117], [7.969, 9.372, 23.112], [2.756, 5.439, 21.276], [2.716, 6.61, 24.88], [0.582, 6.715, 15.275], [2.711, 1.356, 24.865], [0.964, 4.125, 23.122], [6.218, 6.608, 24.875], [2.458, 9.307, 18.401], [3.164, 8.729, 15.105], [4.461, 4.12, 23.112], [7.964, 2.652, 24.504], [9.713, 3.8, 24.936], [4.316, 1.23, 20.778], [3.166, 3.419, 17.623], [0.961, 6.652, 22.926], [2.514, 0.304, 16.829], [3.814, 6.38, 15.737], [5.562, 5.656, 12.007], [2.494, 2.543, 20.516], [8.996, 1.472, 12.124], [9.454, 3.565, 11.916], [8.465, 8.748, 17.386], [5.585, 8.22, 14.756], [5.603, 4.425, 14.699], [2.322, 7.04, 14.16], [0.096, 10.142, 15.522], [8.891, 0.832, 18.534], [1.041, 3.502, 12.163], [6.654, 5.632, 16.046], [5.702, 0.947, 12.587], [9.979, 7.807, 20.218], [10.004, 3.342, 14.181], [6.469, 3.957, 17.45], [9.492, 8.208, 15.625], [5.931, 7.29, 17.019], [7.848, 1.998, 15.467], [4.234, 1.472, 17.388], [9.38, 0.958, 14.356], [6.612, 9.165, 13.271], [10.18, 4.88, 15.769], [6.417, 9.051, 18.239], [8.069, 1.065, 20.637], [3.748, 4.161, 15.691], [6.148, 2.493, 14.152], [1.02, 0.021, 19.226]]}, "structure_after_r2SCAN": {"cell_angstrom": [10.5, 10.5, 30.0], "elements": "Si O O Si O O Si O O O O O O O O O O O Si Si O Si O O O O Si Si O O Si O O Si Si O Si O Si Si O O O O Si Si O O O O O O O Si Si O O O Si Si Si O O Si O O O Si O O O Si O O O O Hf O O O O Hf O O O O Hf O O O O O O Hf O Hf O O Hf O O O O Hf Hf Hf Hf Hf O Hf Hf Hf Hf O Hf Hf Hf O Hf O O O O Hf O Hf O O O O O O O O O O Hf O O Hf O Hf O O O O O O O Tm O O O Tm O O O Tm O O O O Tm O O Tm Tm Tm Tm Tm Tm Tm Tm O", "tags": "001001101000110110010000100110111011001001111000011011011100100101110101111211211112112222121222212212221121211121221122111221112212122211222112111111111111111111111111111111", "positions_angstrom": [[9.808, 4.388, 5.859], [6.827, 3.411, 7.653], [7.781, 7.912, 12.192], [0.954, 9.727, 6.306], [6.502, 7.398, 5.31], [4.76, 6.767, 9.817], [2.997, 4.496, 9.06], [2.878, 5.903, 8.215], [8.509, 7.603, 9.63], [0.759, 0.532, 5.321], [5.803, 4.938, 5.862], [9.678, 7.114, 7.314], [4.311, 2.304, 15.256], [7.209, 10.392, 10.908], [9.866, 4.404, 7.474], [3.304, 8.558, 8.852], [7.188, 3.638, 12.377], [4.779, 7.23, 7.148], [6.358, 0.833, 6.294], [8.784, 0.37, 10.969], [8.28, 4.0, 5.465], [10.03, 7.358, 5.751], [0.396, 3.266, 5.366], [7.738, 0.859, 7.193], [6.402, 4.4, 9.959], [0.888, 8.255, 5.625], [6.811, 3.658, 6.056], [8.77, 7.213, 11.204], [1.83, 9.445, 10.727], [4.859, 0.7, 7.011], [0.006, 3.508, 8.622], [3.199, 6.962, 12.113], [3.98, 8.924, 17.311], [3.263, 0.778, 7.445], [5.815, 3.302, 8.963], [3.34, 4.784, 10.607], [3.914, 7.117, 8.491], [10.159, 9.804, 7.328], [5.758, 0.709, 10.955], [6.037, 6.415, 6.506], [4.265, 3.652, 8.472], [1.926, 4.509, 14.368], [5.79, 1.867, 9.783], [1.581, 3.691, 8.796], [4.153, 6.107, 11.206], [0.844, 1.93, 6.171], [7.196, 6.24, 7.664], [6.655, 10.052, 5.313], [10.175, 5.834, 5.184], [4.582, 10.077, 10.685], [8.318, 5.597, 11.296], [2.39, 1.992, 6.734], [10.41, 7.37, 11.443], [3.174, 9.782, 9.899], [7.415, 8.677, 5.708], [1.186, 8.976, 13.206], [9.557, 3.237, 9.789], [3.038, 0.696, 9.041], [9.21, 0.554, 7.84], [8.287, 7.394, 8.083], [1.153, 3.352, 13.521], [6.299, 2.237, 5.45], [8.869, 8.301, 5.063], [0.642, 8.86, 11.714], [10.222, 1.77, 7.371], [6.104, 1.116, 17.556], [9.834, 9.761, 11.406], [4.474, 8.089, 15.944], [7.6, 8.695, 7.35], [9.134, 0.643, 9.407], [2.43, 9.941, 6.974], [6.787, 4.876, 11.458], [7.42, 3.334, 19.426], [9.445, 5.8, 21.065], [5.848, 5.737, 21.064], [5.93, 9.36, 24.717], [9.255, 4.542, 19.362], [2.382, 8.089, 19.886], [2.432, 9.363, 24.719], [0.724, 5.401, 19.094], [7.673, 6.032, 19.113], [9.515, 9.73, 18.711], [8.538, 6.366, 15.392], [4.176, 6.958, 22.714], [7.693, 9.458, 19.764], [8.294, 9.873, 14.253], [4.175, 2.96, 24.291], [9.428, 6.921, 24.676], [0.678, 9.682, 22.906], [2.428, 4.108, 24.728], [4.593, 3.189, 19.467], [5.926, 1.667, 24.662], [1.478, 1.793, 13.867], [2.429, 10.797, 23.185], [0.671, 1.712, 22.706], [5.93, 10.798, 23.189], [4.174, 1.707, 22.705], [0.512, 8.753, 17.569], [9.43, 10.802, 23.192], [9.43, 9.365, 24.723], [9.829, 2.965, 20.329], [4.179, 9.68, 22.9], [7.679, 1.711, 22.709], [4.18, 8.214, 24.295], [2.606, 4.437, 19.228], [0.692, 1.517, 20.617], [0.676, 2.96, 24.296], [1.994, 10.574, 14.867], [5.923, 4.108, 24.718], [0.732, 6.89, 20.557], [7.699, 7.483, 20.527], [5.943, 4.742, 19.209], [7.681, 8.214, 24.296], [5.72, 8.075, 19.966], [5.927, 5.548, 23.195], [2.427, 5.549, 23.201], [4.129, 7.103, 20.57], [9.204, 4.027, 17.381], [0.679, 8.216, 24.301], [9.426, 1.669, 24.666], [4.137, 5.802, 19.011], [2.409, 0.442, 21.187], [3.763, 0.408, 18.987], [9.428, 5.551, 23.202], [7.682, 6.96, 22.714], [7.591, 2.465, 17.355], [9.554, 0.354, 21.082], [5.824, 0.722, 21.052], [7.679, 4.434, 22.908], [7.682, 9.683, 22.903], [2.473, 5.724, 21.066], [2.429, 6.921, 24.672], [0.594, 6.883, 15.277], [2.424, 1.666, 24.656], [0.678, 4.435, 22.914], [5.932, 6.918, 24.666], [2.254, 9.568, 18.248], [3.123, 8.91, 14.996], [4.174, 4.431, 22.903], [7.677, 2.962, 24.296], [9.426, 4.111, 24.728], [4.037, 1.527, 20.594], [2.827, 3.722, 17.395], [0.674, 6.962, 22.718], [2.436, 0.535, 16.688], [3.821, 6.578, 15.592], [5.547, 5.742, 11.978], [2.236, 2.85, 20.309], [8.978, 1.534, 12.065], [9.396, 3.646, 11.852], [8.296, 9.078, 17.25], [5.542, 8.468, 14.716], [5.581, 4.602, 14.52], [2.276, 7.175, 14.074], [0.144, 10.368, 15.347], [8.691, 1.15, 18.379], [0.998, 3.654, 11.967], [6.57, 5.938, 15.842], [5.677, 1.026, 12.532], [9.718, 8.09, 20.038], [10.043, 3.503, 14.055], [6.173, 4.218, 17.226], [9.563, 8.442, 15.662], [5.823, 7.526, 16.948], [7.781, 2.21, 15.345], [4.061, 1.819, 17.348], [9.363, 1.16, 14.305], [6.638, 9.315, 13.226], [10.123, 5.077, 15.666], [6.218, 9.347, 18.105], [7.785, 1.359, 20.452], [3.713, 4.395, 15.54], [6.06, 2.633, 14.083], [0.812, 0.333, 19.013]]}, "notes_on_the_results": {"known_limit": "Where our DFT code holds a lanthanide's 4f shell in the core, it uses pslibrary's PAW files with an added f projector. That projector was set by agreement with VASP, so a repeat in VASP isn't wholly independent. "}, "run_times": ["melt and quench of 2 cells with the learned potential PET-MAD, 64 runs (174 atoms): 3,238 to 5,021 s each on 4 vCPUs (AMD EPYC).", "r²SCAN relaxation in our DFT code, 128 runs (174 atoms): 156 to 1,093 s each on 16 vCPUs (AMD EPYC, Intel Xeon).", "HSE06 single point in our DFT code, 4 runs (174 atoms): 609 to 1,750 s each on 16 vCPUs (AMD EPYC, Intel Xeon)."]}